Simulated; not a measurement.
{"formula": "Ti2Cr3Mn", "space_group": "R-3m", "property": "plasma frequency and Fermi velocity", "method": {"name": "r²SCAN", "program": "The DFT code and BoltzTraP2 26.3.1", "known_error": "In our tests on 28 metals, its plasma frequencies missed the measured ones by 13% in the median and were mostly too high, most of all in the magnets Fe and FeSn, at 1.7 and 2.6 times the measured."}, "notes": ["BoltzTraP2 interpolated the bands from 396 irreducible k-points. The sums over the Fermi surface are at 300 K, without spin–orbit coupling. The plasma frequency is Drude's, unscreened. All electrons are taken to have one mean free path λ, which isn't calculated. Correlations that make electrons heavier are left out.", "These are the figures of the magnetic order that is given, and can change much with that order.", "The remaining notes are on the crystal's structure and ground state.", "r²SCAN puts the magnetic metals Cr, Fe and Co too low in energy beside many of their compounds, so one that has been made can seem unstable, most of all where that element is among its competing phases.", "r²SCAN can give a metal moments that are too large, or that the real one lacks, and can choose the wrong order."], "values": {"plasma_frequency_eV": 3.26, "rms_fermi_velocity_1e5_m_per_s": 3.64, "resistivity_times_mean_free_path_1e-16_ohm_m2": 17.9, "lowest_plasma_frequency_eV": 1.78, "highest_plasma_frequency_eV": 3.79, "resistivity_times_mean_free_path_along_best_axis_1e-16_ohm_m2": 13.3, "resistivity_times_mean_free_path_along_worst_axis_1e-16_ohm_m2": 57.4}, "structure": {"cell": {"a": 4.79, "c": 11.896}, "sites": [["Ti", "6c", 0, 0, 0.3748], ["Cr", "9d", 0.5, 0, 0.5], ["Mn", "3a", 0, 0, 0]], "relaxed_in": "r²SCAN", "starting_structure": "a calculated one from the Alexandria database"}, "ground_state": {"method": "r²SCAN", "program": "dft", "energy_above_hull_meV_per_atom": 86, "magnetic_order": "antiferromagnetic"}, "notes_on_the_results": {"notes": ["The plasma frequency is 3.79 eV in the ab plane and 1.78 along c, with a root mean square of 3.26. On their own k-mesh, these sums have 0.40 states per eV and atom at the Fermi level.", "The resistivity times λ is 13.3 × 10⁻¹⁶ Ω m² in the ab plane and 57.4 along c, with a harmonic mean of 17.9."]}, "run_times": {"this_property": ["r²SCAN single point with band energies, 5 runs (12 atoms, 784 k-points, spin-polarised): from 21 s (bands at 58 k-points) to 44 s (bands at 320 k-points) on 16 vCPUs (AMD EPYC), summing to 2.8 min.", "BoltzTraP2, band interpolation and Boltzmann transport, 3 runs (12 atoms, 20 bands): from 5 s (58 irreducible k-points) to 8 s (396 irreducible k-points) on 4 vCPUs (AMD EPYC), summing to 19 s.", "Together these used 46 vCPU-minutes."]}}